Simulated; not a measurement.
{"formula": "KCrF3", "space_group": "C2/m", "property": "surface energy and band edges", "of": {"face": "(0 2 1)", "termination": "2 F, with F at 1.12 Å beneath it as cut"}, "method": {"name": "r²SCAN+U (U = 1 eV on Cr) on a slab, with HSE06 for the band edges that are marked so", "program": "dft", "known_error": "Magnets with a gap are untested, and on ten faces of other crystals ionisation energies were on average 0.8 eV too low in r²SCAN and 0.4 eV off in HSE06, and up to 1.7 and 1.1 too low. No slab in those tests had a U."}, "notes": ["The slab was started in the crystal's magnetic order, and no other was tried at the face.", "The moments are sizes, for each element's outermost atoms, however deep those lie. Each is within a sphere whose radius is about 0.4 of its atom's shortest bond, so a change in that bond at the face changes the value by that alone.", "The cut breaks 25.0 K–F (2.75 to 3.32 Å) and 8.3 Cr–F (2.34 to 2.36 Å) bonds per nm², for the two new faces together.", "In the slab's middle, the orbitals that have a U started from the crystal's own filling. Near its faces they went on from a thinner slab's, which had started from that too. The free atoms were slightly shaken. The outer ions' other fillings weren't searched, and one may lie lower.", "The slab is bare and stoichiometric. A learned potential (PET-OMat) chose its cut and starting positions, from which r²SCAN+U relaxed it, with its middle held. A reconstruction may have been missed.", "The remaining notes are on the crystal's structure and ground state.", "In our tests on five chlorides and bromides, the gap in r²SCAN with a U was up to 1.5 eV too narrow. We have tested no fluoride, whose gap may be several eV too narrow.", "r²SCAN+U can choose the wrong magnetic order, or give one to a crystal that really has none."], "caution": "Some of these results are doubtful; see the notes after them.", "values": {"surface_energy_J_per_m2": 0.31, "ionisation_energy_eV": 4.33, "electron_affinity_eV": 2.23, "ionisation_energy_hse06_eV": 5.11, "electron_affinity_hse06_eV": 1.41, "gap_at_face_eV": 2.1, "tensile_surface_stress_averaged_over_directions_N_per_m": 0.2, "outer_atoms_move_out_from_slab_middle_A": {"F": -0.36}, "moment_within_spheres_of_topmost_atoms_μB": {"Cr": 2.96}, "their_moment_within_spheres_in_the_crystal_μB": {"Cr": 3.1}}, "structure": {"cell": {"a": 7.893, "b": 8.657, "c": 5.813, "beta": 132.88}, "sites": [["K", "4g", 0, 0.2477, 0], ["Cr", "2c", 0, 0, 0.5], ["Cr", "2d", 0, 0.5, 0.5], ["F", "4h", 0, 0.2278, 0.5], ["F", "4i", 0.2071, 0, 0.4138], ["F", "4i", 0.3127, 0, 0.0447]], "relaxed_in": "r²SCAN+U (U = 1 eV on Cr)", "starting_structure": "a measured one from the Crystallography Open Database", "slab": {"atoms": 60, "thickness_A": 18.2, "surface_cell": {"a": 6.07, "b": 7.89, "gamma": 89.9}}}, "ground_state": {"method": "r²SCAN+U", "program": "dft", "energy_above_hull_meV_per_atom": 43, "magnetic_order": "antiferromagnetic"}, "notes_on_the_results": {"notes": ["In HSE06 the crystal and the slab may have their open shells in different states, so its band edges are less sure.", "The remaining notes are on the crystal's structure and ground state.", "The lowest calculated mixture of competing phases rests on the fitted energy of Cr, with which that metal's compounds are usually off by 0.1 eV for each of its atoms, and seldom by over 0.3. Alloys and other metal-rich compounds of Cr are left out in r²SCAN+U, and one of them might lower the mixture."]}, "run_times": {"this_property": ["The learned potential PET-OMat, first guess at the structure, which DFT may not use (20 atoms): 9 s on 4 vCPUs (Intel Xeon).", "The learned potential PET-OMat, screening and relaxations of candidate slabs, 4 runs: from 57 s (at most 96 atoms, 1 face) to 5.6 min (at most 200 atoms, 1 face) on 16 vCPUs (Intel Xeon), summing to 12 min.", "r²SCAN+U relaxation in a fixed cell, 11 runs (spin-polarised): from 24 s (20 atoms, 48 k-points, 5 steps) to 4.8 min (60 atoms, 6 k-points, cell with vacuum, 7 steps) on 16 vCPUs, summing to 22 min.", "r²SCAN+U single point, 15 runs (spin-polarised): from 9 s (20 atoms, 54 k-points) to 4.8 min (100 atoms, 16 k-points, cell with vacuum) on 16 vCPUs (AMD EPYC), summing to 18 min.", "r²SCAN+U single point with band energies, 3 runs (bands at 20 k-points, spin-polarised, cell with vacuum): from 2.1 min (60 atoms, 12 k-points) to 7.1 min (100 atoms, 16 k-points) on 16 vCPUs (AMD EPYC), summing to 15 min.", "r²SCAN+U single point with band energies (20 atoms, 30 k-points, bands at 1 k-point, spin-polarised): 15 s on 4 vCPUs (Intel Xeon).", "HSE06 single point with band energies (20 atoms, 30 k-points, bands at 2 k-points, spin-polarised): 26 s on 16 vCPUs (AMD EPYC).", "HSE06 single point (40 atoms, 4 k-points, spin-polarised, cell with vacuum): 22 min on 16 vCPUs (AMD EPYC).", "HSE06 single point (60 atoms, 6 k-points, spin-polarised, cell with vacuum): 65 min on 32 vCPUs (Intel Xeon).", "HSE06 single point, unfinished (60 atoms, 4 k-points, spin-polarised, cell with vacuum): 20 h on 16 vCPUs (AMD EPYC).", "Together these used 379 vCPU-hours.", "These runs were for 4 cuts of its faces together."]}}